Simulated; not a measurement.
{"formula": "C8H8Cl2N2", "space_group": "P2_1/c", "property": "orbital make-up of the electronic states", "method": {"name": "r²SCAN+rVV10, with Löwdin's projections of the states", "program": "our DFT code", "known_error": "In our tests on 61 crystals, our DFT code and VASP agreed within 0.05 eV on a centre and 1 point on a share nine times in ten, but another choice of orbitals often changes a share by 10 to 60% of itself, and typically moves a centre by 0.1 eV, or by 0.3 for an early metal's d and 0.7 for a metal's p."}, "notes": ["Our DFT code projects the states on free atoms' orbitals, made orthogonal by Löwdin's method, and our own script averages over energy, so counts and shares are approximate.", "A shell's centre is the mean energy of the middle 80% of its filled states, over all its element's atoms, and its marks are the means around their 10% and 90% points. Its count includes its share of the bonds, so a formally empty shell has one too.", "Energies are from the valence-band top, and states are counted down to −12 eV. A shell may have gaps between its marks, so its centre is a mean and needn't be a level. Weight in a distant band can pull a mark far out, and the centre too.", "The shares of the highest filled and the lowest empty state are means over any states that are degenerate with them. Those within 0.3 eV can differ, since a flatter band nearby can outweigh that state.", "The rest of the states lies in shells that aren't named, such as most elements' outer s, or in no orbital, as between the atoms.", "The remaining notes are on the crystal's structure and ground state.", "In a crystal of molecules, the gap in r²SCAN+rVV10 was typically 35 to 45% narrower than by G₀W₀ in our tests."], "caution": "Some of these results are doubtful; see the notes after them.", "values": {"filled_shells": {"C 2p": {"electrons_per_atom": 2.7, "centre_eV": -4.7, "lower_mark_eV": -9.0, "upper_mark_eV": -0.5}, "H 1s": {"electrons_per_atom": 0.6, "centre_eV": -5.8, "lower_mark_eV": -9.8, "upper_mark_eV": -2.8}, "N 2p": {"electrons_per_atom": 3.6, "centre_eV": -6.34, "lower_mark_eV": -10.8, "upper_mark_eV": -1.8}, "Cl 3p": {"electrons_per_atom": 5.4, "centre_eV": -1.24, "lower_mark_eV": -4.4, "upper_mark_eV": -0.3}}, "shares_within_0.3_eV_of_the_valence_band_top_percent": {"C 2p": 53, "Cl 3p": 37, "N 2p": 8, "the rest": 1}, "shares_within_0.3_eV_of_the_conduction_band_bottom_percent": {"C 2p": 61, "N 2p": 18, "Cl 3p": 13, "H 1s": 1, "the rest": 7}, "shares_of_the_highest_filled_state_percent": {"C 2p": 72, "Cl 3p": 15, "N 2p": 12, "the rest": 1}, "shares_of_the_lowest_empty_state_percent": {"C 2p": 59, "N 2p": 18, "Cl 3p": 15, "the rest": 8}}, "structure": {"cell": {"a": 6.918, "b": 9.36, "c": 13.922, "beta": 103.92}, "sites": [["C", "4e", 0.1676, 0.1728, 0.1353], ["C", "4e", 0.2061, 0.1912, 0.5901], ["C", "4e", 0.241, 0.0296, 0.4804], ["C", "4e", 0.2461, 0.5457, 0.8951], ["C", "4e", 0.2717, 0.5376, 0.0732], ["C", "4e", 0.2855, 0.6906, 0.9065], ["C", "4e", 0.3134, 0.683, 0.0845], ["C", "4e", 0.3205, 0.7423, 0.4994], ["H", "4e", 0.0519, 0.1107, 0.0864], ["H", "4e", 0.1271, 0.1933, 0.2049], ["H", "4e", 0.1817, 0.2525, 0.4418], ["H", "4e", 0.218, 0.495, 0.8232], ["H", "4e", 0.2414, 0.0579, 0.7124], ["H", "4e", 0.2883, 0.755, 0.8423], ["H", "4e", 0.338, 0.7355, 0.1557], ["H", "4e", 0.3525, 0.6289, 0.504], ["N", "4e", 0.2018, 0.1713, 0.495], ["N", "4e", 0.2494, 0.0679, 0.6391], ["Cl", "4e", 0.1571, 0.0903, 0.8426], ["Cl", "4e", 0.3893, 0.0634, 0.1613]], "relaxed_in": "r²SCAN+rVV10", "starting_structure": "a measured one from the Crystallography Open Database"}, "ground_state": {"method": "r²SCAN+rVV10", "program": "our DFT code", "energy_above_hull_meV_per_atom": 248, "magnetic_order": "none"}, "notes_on_the_results": {"notes": ["What a shell has below the lowest energy that is counted, as in the 2s bands of N, O and F, is left out, so its count can be short. That limit may run through a band here, so the marks and centres of N 2p may depend on it.", "The remaining notes are on the crystal's structure and ground state.", "Its volume ends 6% smaller than in the measured structure from which it began. The calculation leaves out thermal and zero-point expansion."]}, "run_times": {"this_property": ["Our DFT code, r²SCAN+rVV10 single point with density of states (80 atoms, 36 k-points, 216-point k-mesh for the density of states): 1.9 min on 16 vCPUs (AMD EPYC)."]}}